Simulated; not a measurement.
{"formula": "Rb2CuMnSe4", "space_group": "Fddd", "property": "magnetic ordering temperature, exchange couplings and magnons", "method": {"name": "r²SCAN+rVV10 fit to collinear orders' energies, with a classical Monte Carlo", "program": "The DFT code and UppASD 6.0.2", "known_error": "On insulators in our tests, it came within a quarter of the measured ordering temperature for 8 of 17, and was mostly too high."}, "notes": ["These values belong to the calculated collinear order, which may well not be the real one, and another order would have others.", "The couplings are from the energies of collinear orders, with the relaxed crystal held. 11 runs were made, in cells of up to 32 atoms. The k-meshes have 24 to 48 points.", "The Curie–Weiss temperature is much rougher than an ordering temperature, and can have the wrong sign where couplings compete.", "A coupling's neighbours are the number of such pairs that an atom of its first site has, on average.", "With the same couplings, quantum spins S would have mean-field and Curie–Weiss temperatures (S + 1)/S times as large as these classical ones.", "For Cr, Mn, Fe and Ni, r²SCAN's couplings are about 1.2 to 2.2 times too strong (judging by Alaei et al., arXiv:2504.15764). Classical spins order too low, which partly hides that in the temperature.", "The remaining notes are on the crystal's structure and ground state.", "r²SCAN+rVV10 can choose the wrong magnetic order, or give one to a crystal that really has none."], "caution": "The crystal's structure or ground state is in some doubt; see the notes after the results.", "structure": {"origin_choice": 2, "cell": {"a": 5.772, "b": 13.309, "c": 23.503}, "sites": [["Rb", "16g", 0.125, 0.125, 0.4436], ["Cu", "8a", 0.125, 0.125, 0.125], ["Mn", "8b", 0.125, 0.125, 0.625], ["Se", "32h", 0.1099, 0.2784, 0.9308]], "relaxed_in": "r²SCAN+rVV10", "starting_structure": "a calculated one from the Alexandria database"}, "values": {"curie_temperature_K": 45, "mean_field_temperature_K": 79, "curie_weiss_temperature_K": 79, "model_keeps_the_order": true, "magnon_bandwidth_meV": 36, "spin_wave_stiffness_meV_Å2": 86, "exchange_stiffness_pJ_per_m": 0.31, "mean_spins_with_what_they_induce_μB": {"Mn": 2.0}, "chief_couplings": [{"pair": "Mn–Mn", "distance_Å": 5.77, "neighbours": 2, "J_meV": 7.61}, {"pair": "Mn–Mn", "distance_Å": 6.9, "neighbours": 4, "J_meV": 0.2}, {"pair": "Mn–Mn", "distance_Å": 7.25, "neighbours": 4, "J_meV": 0.88}, {"pair": "Mn–Mn", "distance_Å": 8.02, "neighbours": 4, "J_meV": 0.2}]}, "ground_state": {"method": "r²SCAN+rVV10", "program": "dft", "energy_above_hull_meV_per_atom": 59, "magnetic_order": "ferromagnetic", "kind_of_order_is_decided_in_this_method": false}, "notes_on_the_results": {"notes": ["They are fitted to E = −Σ J e·e over pairs of unit vectors, so a positive J favours parallel spins. There are 4 couplings, out to 8.0 Å, which take in those of longer bonds. The fit misses the energies by 0.10 meV per spin, where those energies span 18 meV per spin.", "All of one atom's couplings add up to: Mn +20.3 meV.", "In the model this order is stable against every small turn, so no spiral, canting or other order lies lower.", "The magnons are from linear spin-wave theory without anisotropy. Their stiffness is the geometric mean of three principal values that run from 27 to 280 meV Å².", "The remaining notes are on the crystal's structure and ground state.", "The magnetic order is undecided, since the lowest states are too close to rank with confidence.", "The gap depends on the order: in r²SCAN+rVV10 and on the same k-points, another state, with opposed spins and no net moment, has a gap that is 0.11 eV wider.", "Calculated moments can open a gap as narrow as this crystal's in one that is really a metal, as r²SCAN's do in TaSe₂, though a real gap may also be wider."]}, "run_times": {"this_property": ["r²SCAN+rVV10 single point, 11 runs (spin-polarised): from 13 s to 69 s (both of those: 32 atoms, 24 k-points) on 16 vCPUs, summing to 7.8 min.", "UppASD, classical Heisenberg Monte Carlo temperature scan with the model's ground state and spin waves (2 spins and 14 couplings per cell, supercells of some thousands of spins): 19 s on 16 vCPUs (AMD EPYC).", "Together these used 2.2 vCPU-hours."]}}